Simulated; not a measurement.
{"formula": "Rb3Pb2CoF9", "space_group": "P-3m1", "property": "refractive index and optical absorption", "method": {"name": "r²SCAN+U by independent particles, moved to HSE06's gap, without excitons, local fields, phonons or spin–orbit coupling", "program": "dft", "known_error": "We have no test on magnets, and in our tests on 54 other crystals with direct gaps over 1.2 eV, it missed the refractive index measured below the gap by 3% on average."}, "notes": ["In a magnet one shift for all transitions is crude, and those within an ion's own shell, which colour many such crystals, are missing. If p, d or f levels of Pb form a band edge, spin–orbit coupling mixes them, which can brighten a weak or forbidden transition, though not one that parity forbids, and can shrink the spread between polarisations.", "Spin–orbit coupling, which is left out, narrows the band gap by an estimated 0.63 eV, and may move the onsets by as much.", "The onsets share the error of HSE06's gap. In our tests on 44 magnetic insulators of 3d metals, HSE06 missed the measured gap, mostly an edge of absorption, by 0.7 eV on average, and was usually too wide.", "The remaining notes are on the crystal's structure and ground state.", "In our tests on five chlorides and bromides, the gap in r²SCAN with a U was up to 1.5 eV too narrow. We have tested no fluoride, whose gap may be several eV too narrow.", "With spin–orbit coupling a gap in r²SCAN+U is usually too narrow, so it needn't be nearer the real one than the gap without.", "r²SCAN+U can choose the wrong magnetic order, or give one to a crystal that really has none."], "caution": "Some of these results are doubtful; see the notes after them.", "structure": {"cell": {"a": 6.434, "c": 7.897}, "sites": [["Rb", "1a", 0, 0, 0], ["Rb", "2d", "1/3", "2/3", 0.3406], ["Pb", "2d", "1/3", "2/3", 0.8124], ["Co", "1b", 0, 0, 0.5], ["F", "3e", 0.5, 0, 0], ["F", "6i", 0.1503, 0.8497, 0.6482]], "relaxed_in": "r²SCAN+U (U = 2.3 eV on Co)", "starting_structure": "a calculated one from the Alexandria database"}, "values": {"refractive_index_at_long_wavelengths": 1.62, "electronic_permittivity": 2.61, "refractive_index_at_589_nm": 1.64, "birefringence_at_long_wavelengths": 0.004, "birefringence_at_589_nm": 0.004, "abbe_number": 35, "onset_of_direct_absorption_at_1_per_μm_eV": 5.23, "onset_above_band_gap_eV": 0.38, "onset_of_direct_absorption_at_10_per_μm_eV": 5.63, "direct_absorption_at_589_nm_per_μm": 0, "efficiency_of_an_ideal_solar_cell_0.5_μm_thick_by_direct_absorption_percent": 0.0}, "ground_state": {"method": "r²SCAN+U", "program": "dft", "energy_above_hull_meV_per_atom": 44, "magnetic_order": "antiferromagnetic", "kind_of_order_is_decided_in_this_method": false}, "notes_on_the_results": {"notes": ["Every transition is moved up by 0.92 eV, which makes the least direct gap 4.86 eV, as in HSE06. That is also its band gap, to within 0.02 eV.", "The transition across r²SCAN+U's least direct gap is forbidden or nearly so: its Kane energy 2|p|²/m is under 0.01 eV. The first transition at that point whose mean Kane energy is 1 eV or more lies 0.98 eV higher.", "Direct absorption that is under 1 per μm, but can still matter in a thick piece, begins at the least direct gap of 4.86 eV.", "Some polarisation reaches 1 per μm at 5.16 eV, and at 5.27 eV all of them do, a spread of 0.11 eV. By axis, it is first reached at 5.26 eV across c and 5.16 eV along c.", "Up to 12 eV, the mean ε₂, smoothed by 0.1 eV, has peaks of 3.2 at 6.1 eV, 1.9 at 8.6 eV and 2.0 at 9.5 eV.", "The order of its spins splits polarisations that the given structure makes alike, so the spread of the onsets is unsure, and the birefringence may owe something to that order.", "The remaining notes are on the crystal's structure and ground state.", "The magnetic order is undecided, since the lowest states are too close to rank with confidence.", "The ground state's band edges weren't searched for again with spin–orbit coupling, so its gap with that may be too wide."]}, "run_times": {"this_property": ["HSE06 single point with band energies (30 atoms, 12 k-points, bands at 7 k-points, spin-polarised): 2.5 min on 16 vCPUs (Intel Xeon).", "r²SCAN+U single point with independent-particle optics (30 atoms, 72 k-points, 256 bands, k·p interpolation between the k-points, spin-polarised): 2.6 min on 16 vCPUs (Intel Xeon).", "r²SCAN+U single point with independent-particle optics (30 atoms, 72 k-points, 1 k-point for the optics, 69 empty bands, spin-polarised): 1.7 min on 16 vCPUs (Intel Xeon).", "Together these used 1.8 vCPU-hours."]}}